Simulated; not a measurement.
{"film": "hydrogenated amorphous silicon carbide (SiC:H) with 42% H", "guest": "Pt", "method": "Plane-wave PAW DFT in our DFT code, at Γ, in fixed periodic cells with one added atom of the guest. Many starts were proposed by a learned potential, and r²SCAN found every structure here, with a cutoff of 330 eV, coarse grids and a held total spin. Energies are single points at those structures, with a free spin and the program's search for lower electronic states, in r²SCAN, r²SCAN+rVV10 and PBEsol at 570 eV, and in HSE06 and DD-PBE0 at 510 eV. (The cutoffs are smooth, and the program's warnings quote their upper ends, 10% higher.) Another method may prefer another site, spin or path than r²SCAN's. DD-PBE0 is PBE0 with 1/ε∞ of exact exchange, here 0.24. A full shell with a wide gap was tested for a magnetic state only in r²SCAN. There is no spin–orbit coupling, and no thermal or zero-point term. A cell's highest filled and lowest empty Kohn–Sham levels are given where they lie at the guest, shifted for its images, which can put them outside the gap.", "cells": "The film is modelled by 5 periodic cells, with no surface, which were chosen from 12 for a low energy and a wide gap. Each was built from chosen groups, with no dangling bond, by Wooten, Winer and Weaire's bond switching on our own rough springs, at a chosen 1.95 g/cm³, so its chemistry is assumed, and a deposited film has more defects. The learned potential PET-MAD-S 1.6 then relaxed each, with or without a brief anneal, and kept whichever of 70 or more local disturbances lowered it, and r²SCAN+rVV10 relaxed it to zero stress. This record uses 3 of them.", "check_against_measurements": "We found no measured energy of solution or charge level to check these against. Ten ions' bonds in silica, two silicate glasses and As₂Se₃ were a mean of 3.7% from those in X-ray absorption, and mostly too long, which missed our mark of 3%. The measured ions have compensating charges nearby, which these lack, and six are in a glass of another composition.", "known_errors": "Cells scatter by a median 0.14 eV, and in 10 trials another seed's first search moved the stablest energy by a mean of 0.15 eV (each about 6% of a typical one), and at worst by 0.65 eV. In cells four times as large, 9 energies at charge +1 moved by a mean of 0.02 eV (about 1%), 16 at +2 by 0.10 eV (2%), and 10 at higher charges by 0.25 eV (5%), and at worst by 0.53 eV. About a tenth of charged sites have a potential that is centred away from the guest, and can be further off. VASP's r²SCAN, at the same structures, differed from 21 energies of solution by a mean of 0.04 eV (1.5%). A search twice as hard found a site over 0.1 eV lower for 16 of 81 charges, and ended that much higher for 3. Real films have rarer and deeper sites, and other defects, than a few small cells do, and their density may differ.", "film_alone": {"atoms_in_a_cell": {"Si": 40, "C": 44, "H": 60}, "density_g_per_cm3": 1.98, "r²SCAN_permittivity_at_Γ_as_a_median_of_three_cells": {"static": 5.76, "optical": 4.25}, "gap_at_Γ_eV": {"r²SCAN": 3.09, "r²SCAN+rVV10": 3.06, "PBEsol": 2.67, "HSE06": 3.7, "DD-PBE0": 4.37}}, "definitions": "An energy of solution is that of moving one atom from its own crystal (fcc Pt, relaxed in each semilocal method on a dense mesh), or from the vacuum, to the lowest site found in a cell. Any electrons go to or from the middle of that method's gap. A real contact sets another Fermi level, and each eV higher adds the charge × 1 eV, so a negative energy needn't mean that the metal dissolves. A charge is the whole cell's, and needn't be the guest's oxidation state. Its images are corrected by Kumagai and Oba's scheme. Charges from −1 to +3 were tried. A learned potential relaxed over 100 starts in a cell, in its voids and its bonds, and at each charge r²SCAN relaxed the lowest few and some others. In cell 3 r²SCAN also started from low sites found there for Tl. The guest replaces no atom, so a slow reaction with the film could end lower. A charge has values only if r²SCAN leaves no loose electron, hole or spin in the film in at least half of the cells, though the film's own bonds may take up or give a pair of electrons. A level under 0 or over the gap lies in a band. Two of the film's atoms count as bonded up to 0.33 Å over their covalent radii's sum, unless both are Si, Ge, B or P and they share two or more N, O or C neighbours. A bond is listed as broken or made only if their distance also changes by over 0.5 Å, and a metal's contacts with metals, Si or Ge aren't listed.", "stablest_charge_at_mid-gap": {"r²SCAN": "0", "r²SCAN+rVV10": "0", "PBEsol": "0", "HSE06": "0", "DD-PBE0": "0"}, "its_mean_energy_of_solution_eV": {"from_its_crystal": {"r²SCAN": 0.4, "r²SCAN+rVV10": 0.43, "PBEsol": 0.5}, "from_the_free_atom": {"r²SCAN": -5.26, "r²SCAN+rVV10": -5.68, "PBEsol": -5.92, "HSE06": -4.5, "DD-PBE0": -4.5}}, "references'_moments_μB": {"the_free_atom": 2.0}, "mean_charge_levels_over_the_valence_edge_eV": {"r²SCAN": {"+2/0": 0.07, "0/−1": 2.08}, "r²SCAN+rVV10": {"+2/0": 0.08, "0/−1": 2.05}, "PBEsol": {"+2/0": 0.04, "0/−1": 1.84}, "HSE06": {"+2/0": 0.44, "0/−1": 2.54}, "DD-PBE0": {"+2/0": 0.77, "0/−1": 2.87}}, "methods_agree_on": {"the_stablest_charge": true, "the_sign_from_its_crystal": true, "the_sign_from_the_free_atom": true}, "by_charge": {"−1": {"mean_from_its_crystal_eV": {"r²SCAN": 0.94, "r²SCAN+rVV10": 0.95, "PBEsol": 1.0}, "mean_from_the_free_atom_eV": {"r²SCAN": -4.73, "r²SCAN+rVV10": -5.16, "PBEsol": -5.41, "HSE06": -3.81, "DD-PBE0": -3.81}, "r²SCAN_lowest_sites": {"cell 1": {"from_its_crystal_eV": 1.2, "charge_correction_in_that_eV": 0.34, "film's_bonds_changed": {"broken": {"Si–Si": 1, "Si–H": 1}}, "neighbours_Å": "H 1.67, H 2.21, Si 2.29, Si 2.30, Si 2.39", "cell's_moment_μB": 1.0, "guest's_Hirshfeld_moment_μB": 0.33, "highest_filled_level": {"over_the_film's_valence_edge_eV": 2.21, "share_on_the_guest": 0.2}, "lowest_empty_level": {"over_the_film's_valence_edge_eV": 2.94, "share_on_the_guest": 0.22}, "atoms_within_3.6_Å_of_the_guest_xyz": "H 0.16 -0.15 1.65; H -0.54 -2.12 0.32; Si 0.77 -0.99 -1.92; Si 0.17 2.29 -0.04; Si -1.25 1.15 -1.68; H 2.34 -0.13 0.74; H -2.35 1.13 0.51; C -2.65 0.80 -0.49; H 2.02 -1.65 -1.40; C -0.85 -3.19 0.45; C 3.19 0.56 0.81; H -1.61 2.47 1.69; C 1.83 2.79 -0.87; Si -3.32 -0.94 -0.34; C -0.67 2.95 -1.71; C -0.67 3.01 1.61; H -0.07 2.61 2.43"}, "cell 2": {"from_its_crystal_eV": 0.36, "charge_correction_in_that_eV": 0.32, "film's_bonds_changed": {"broken": {"Si–Si": 1, "Si–C": 1}}, "neighbours_Å": "C 2.08, Si 2.28, Si 2.31, Si 2.32", "cell's_moment_μB": 1.0, "guest's_Hirshfeld_moment_μB": 0.28, "highest_filled_level": {"over_the_film's_valence_edge_eV": 2.08, "share_on_the_guest": 0.22}, "atoms_within_3.6_Å_of_the_guest_xyz": "C -0.93 1.04 -1.54; Si -0.04 1.83 1.35; Si -1.76 -1.28 0.79; Si 0.88 -1.57 1.46; H 0.52 -2.32 -0.80; H -0.22 1.74 -1.97; H 2.31 0.85 -1.26; Si -2.25 1.81 -0.50; C -0.74 -2.53 1.71; Si -1.72 0.05 -2.78; H 1.89 -2.53 0.90; H 2.15 2.42 -0.64; H 3.11 0.54 1.10; C -1.26 3.09 0.50; C 0.11 -3.30 -1.07; C 1.73 -0.87 2.94; H 3.33 -0.40 -1.19; H 0.50 3.19 -1.50; C 2.82 1.81 -1.27"}, "cell 3": {"from_its_crystal_eV": 1.26, "charge_correction_in_that_eV": 0.35, "film's_bonds_changed": {"broken": {"Si–Si": 1, "Si–H": 2, "C–H": 1}, "made": {"Si–C": 1}}, "neighbours_Å": "H 1.61, H 1.62, H 1.65, Si 2.37, Si 2.40, Si 2.44", "cell's_moment_μB": 1.0, "guest's_Hirshfeld_moment_μB": 0.22, "highest_filled_level": {"over_the_film's_valence_edge_eV": 1.46, "share_on_the_guest": 0.14}, "lowest_empty_level": {"over_the_film's_valence_edge_eV": 2.15, "share_on_the_guest": 0.15}, "atoms_within_3.6_Å_of_the_guest_xyz": "H -0.06 -0.54 -1.52; H -1.61 0.18 -0.04; H -0.05 0.71 1.49; Si 1.55 1.75 -0.37; Si -0.48 -2.27 0.62; Si 2.05 -1.27 0.37; H -0.23 3.23 0.21; C 1.30 -2.96 0.31; C 2.27 -1.01 2.21; H -0.98 -1.72 -2.77; H 1.03 1.77 -2.76; H 1.96 -1.70 -2.26; C 1.97 1.77 -2.21; H -3.19 1.21 0.98; C 3.21 1.47 0.54"}}}, "0": {"mean_from_its_crystal_eV": {"r²SCAN": 0.4, "r²SCAN+rVV10": 0.43, "PBEsol": 0.5}, "mean_from_the_free_atom_eV": {"r²SCAN": -5.26, "r²SCAN+rVV10": -5.68, "PBEsol": -5.92, "HSE06": -4.5, "DD-PBE0": -4.5}, "r²SCAN_lowest_sites": {"cell 1": {"from_its_crystal_eV": 0.58, "film's_bonds_changed": {"broken": {"Si–H": 1}}, "neighbours_Å": "H 1.64, H 1.88, Si 2.27, Si 2.42", "cell's_moment_μB": 0, "atoms_within_3.6_Å_of_the_guest_xyz": "H 0.22 0.05 1.62; H 0.91 -1.57 -0.50; Si 0.45 -1.04 -1.95; Si -0.02 2.27 0.07; H -0.80 -2.17 0.46; Si -1.45 1.07 -1.62; H 2.23 -0.12 0.98; H -2.48 1.03 0.59; C -2.80 0.71 -0.40; C 3.08 0.55 0.95; C 1.66 2.72 -0.76; C -0.85 2.86 -1.60; C -1.05 -3.24 0.54; Si 3.07 1.55 -0.61; H -1.78 2.43 1.80; C -0.84 2.97 1.70"}, "cell 2": {"from_its_crystal_eV": 0.0, "film's_bonds_changed": {"broken": {"Si–Si": 1, "Si–C": 1}}, "neighbours_Å": "C 2.07, Si 2.31, Si 2.33, Si 2.34", "cell's_moment_μB": 0, "atoms_within_3.6_Å_of_the_guest_xyz": "C -0.98 1.05 -1.49; Si -0.18 1.83 1.40; Si -1.82 -1.19 0.86; Si 0.87 -1.58 1.50; H 0.45 -2.23 -0.76; H -0.26 1.76 -1.92; H 2.27 0.85 -1.26; Si -2.32 1.84 -0.49; C -0.81 -2.46 1.72; H 2.08 2.43 -0.61; Si -1.76 0.09 -2.78; H 1.84 -2.58 0.96; H 3.09 0.52 1.12; C 0.05 -3.22 -1.04; C -1.31 3.10 0.51; H 3.30 -0.37 -1.14; C 1.69 -0.86 2.97; C 2.75 1.83 -1.24; C 1.44 2.26 2.33; H 0.45 3.22 -1.49"}, "cell 3": {"from_its_crystal_eV": 0.63, "film's_bonds_changed": {"broken": {"Si–C": 3}, "made": {"Si–C": 1, "C–C": 1}}, "neighbours_Å": "H 1.71, Si 2.27, Si 2.29", "cell's_moment_μB": 0, "atoms_within_3.6_Å_of_the_guest_xyz": "H -1.47 -0.86 0.11; Si 0.81 0.11 2.12; Si 1.71 1.21 -0.92; Si -2.06 -0.18 1.48; H 0.63 -2.13 -1.29; H -0.34 -2.03 1.56; H -1.10 -2.51 -1.18; H -2.44 0.25 -1.71; H 2.04 0.55 -2.24; C -0.90 0.30 2.92; H -0.40 0.92 -2.92; H 1.42 -1.14 2.56; C -0.10 -2.95 -1.26; H 3.09 -0.61 1.05; Si -2.07 2.71 0.69; Si 0.59 3.22 -1.28; C 0.10 -2.97 1.89; C -3.22 1.17 1.01; H 2.56 -1.54 -1.99; H 1.14 -2.71 2.06"}}}, "+1": {"mean_from_its_crystal_eV": {"r²SCAN": 1.99, "r²SCAN+rVV10": 1.99, "PBEsol": 1.93}, "mean_from_the_free_atom_eV": {"r²SCAN": -3.67, "r²SCAN+rVV10": -4.12, "PBEsol": -4.48, "HSE06": -2.88, "DD-PBE0": -2.86}, "r²SCAN_lowest_sites": {"cell 1": {"from_its_crystal_eV": 2.14, "charge_correction_in_that_eV": 0.21, "film's_bonds_changed": {"broken": {"Si–H": 2}}, "neighbours_Å": "H 1.55, H 1.63, H 2.16, Si 2.34, Si 2.38, C 2.38, Si 2.44", "cell's_moment_μB": 1.0, "guest's_Hirshfeld_moment_μB": 0.19, "highest_filled_level": {"over_the_film's_valence_edge_eV": 0.09, "share_on_the_guest": 0.13}, "lowest_empty_level": {"over_the_film's_valence_edge_eV": 0.7, "share_on_the_guest": 0.17}, "atoms_within_3.6_Å_of_the_guest_xyz": "H 1.43 -0.52 0.29; H -0.08 0.12 1.62; H -0.30 -2.11 0.39; Si 0.79 -0.90 -2.01; Si 0.42 2.34 -0.03; C -2.23 0.71 -0.42; Si -1.06 1.25 -1.81; H -2.16 1.22 0.54; H 2.69 0.10 1.15; Si -3.05 -0.99 -0.30; C -0.60 -3.17 0.48; H -1.30 2.47 1.77; C -0.40 2.96 -1.67; C -0.37 3.02 1.62; C 2.09 2.75 -0.81"}, "cell 2": {"from_its_crystal_eV": 1.51, "charge_correction_in_that_eV": 0.21, "film's_bonds_changed": {"broken": {"Si–Si": 1, "Si–C": 1}}, "neighbours_Å": "C 2.08, Si 2.32, Si 2.32, Si 2.38", "cell's_moment_μB": 1.0, "guest's_Hirshfeld_moment_μB": 0.12, "atoms_within_3.6_Å_of_the_guest_xyz": "C -0.92 1.00 -1.57; Si -1.81 -1.21 0.80; Si -0.12 1.86 1.38; Si 0.92 -1.66 1.45; H 0.48 -2.23 -0.85; H -0.12 1.65 -1.93; H 2.33 0.82 -1.32; Si -2.25 1.81 -0.52; C -0.75 -2.48 1.63; H 2.13 2.41 -0.67; H 1.90 -2.57 0.81; Si -1.71 0.02 -2.85; H 3.13 0.52 1.04; C -1.26 3.08 0.46; C 0.11 -3.24 -1.12; C 1.72 -0.86 2.87; C 1.50 2.26 2.29; H 0.49 3.17 -1.56; C 2.80 1.80 -1.30; H 3.36 -0.39 -1.22; Si 2.58 0.71 2.40"}, "cell 3": {"from_its_crystal_eV": 2.33, "charge_correction_in_that_eV": 0.22, "film's_bonds_changed": {"broken": {"Si–C": 3}, "made": {"Si–C": 1, "C–C": 1}}, "neighbours_Å": "H 1.74, Si 2.25, Si 2.31, Si 2.84", "cell's_moment_μB": 1.0, "guest's_Hirshfeld_moment_μB": 0.23, "lowest_empty_level": {"over_the_film's_valence_edge_eV": 0.34, "share_on_the_guest": 0.21}, "atoms_within_3.6_Å_of_the_guest_xyz": "H -1.23 -1.18 0.33; Si 2.01 0.56 -0.84; Si 0.79 -0.39 2.14; H -0.39 0.25 -2.67; Si -2.07 -0.79 1.68; Si 0.56 2.59 -1.02; H -2.48 -0.42 -1.52; H 0.63 -2.75 -1.02; H 1.38 -1.71 2.08; Si -2.08 2.09 0.93; C -1.37 2.67 -0.79; H 2.30 -0.03 -2.17; C -0.87 -0.34 3.05; H -0.34 -2.69 1.86; H -1.08 -3.14 -0.90; C -3.23 0.54 1.22; C -0.93 2.59 2.25; C -0.90 0.98 -3.32; H 3.16 -1.23 1.18"}}}, "+2": {"mean_from_its_crystal_eV": {"r²SCAN": 3.35, "r²SCAN+rVV10": 3.32, "PBEsol": 3.09}, "mean_from_the_free_atom_eV": {"r²SCAN": -2.32, "r²SCAN+rVV10": -2.79, "PBEsol": -3.32, "HSE06": -1.68, "DD-PBE0": -1.67}, "r²SCAN_lowest_sites": {"cell 1": {"from_its_crystal_eV": 3.7, "charge_correction_in_that_eV": 0.95, "film's_bonds_changed": {"broken": {"Si–C": 3}, "made": {"Si–C": 1, "C–C": 1}}, "neighbours_Å": "H 1.80, C 2.07, Si 2.32, Si 2.35, Si 2.50, C 2.67", "cell's_moment_μB": 0, "lowest_empty_level": {"over_the_film's_valence_edge_eV": 0.85, "share_on_the_guest": 0.22}, "atoms_within_3.6_Å_of_the_guest_xyz": "H -1.11 0.11 -1.41; C 1.20 -0.83 1.47; Si -0.10 1.93 1.28; Si 2.27 0.09 -0.62; H -0.10 1.16 -2.11; Si 0.27 -2.36 0.79; Si -1.93 -1.24 -1.35; C -0.47 -2.42 -1.03; C -1.86 1.41 1.75; C 2.64 -0.30 1.24; H -1.90 0.55 2.41; Si -2.89 1.25 0.17; C -1.22 -2.12 2.06; Si 0.23 -1.05 3.03; C -0.34 2.18 -2.39; Si -1.46 2.80 -1.00; C -3.28 -0.66 -0.12; Si 0.88 -2.09 -2.51; C 2.53 -1.36 -1.81; C 2.66 1.73 -1.48; C -0.34 3.48 0.32; C 1.18 2.19 2.58"}, "cell 2": {"from_its_crystal_eV": 3.59, "charge_correction_in_that_eV": 0.89, "film's_bonds_changed": {"broken": {"Si–Si": 2, "Si–C": 1}}, "neighbours_Å": "C 2.10, Si 2.31, Si 2.32, Si 2.35", "cell's_moment_μB": 0, "atoms_within_3.6_Å_of_the_guest_xyz": "C -0.71 1.02 -1.69; Si -0.03 1.77 1.49; Si -1.75 -1.27 0.84; Si 0.92 -1.58 1.49; H 0.51 -2.27 -0.80; H 0.20 1.49 -2.06; Si -1.87 1.90 -0.66; H 2.38 0.74 -1.23; C -0.72 -2.50 1.71; H 2.16 2.33 -0.57; H 1.91 -2.47 0.83; Si -1.63 -0.03 -2.83; C -1.13 3.03 0.55; H 3.20 0.46 1.15; C 0.16 -3.28 -1.05; H 0.62 3.14 -1.46; C 2.84 1.73 -1.21; C 1.75 -0.91 2.96"}, "cell 3": {"from_its_crystal_eV": 2.75, "charge_correction_in_that_eV": 0.89, "film's_bonds_changed": {"broken": {"Si–C": 3, "Si–Si": 1, "Si–H": 1}, "made": {"Si–C": 1, "Si–H": 1, "C–C": 1}}, "neighbours_Å": "H 1.85, Si 2.30, Si 2.36, Si 2.36, C 2.65, Si 2.90", "cell's_moment_μB": 0, "lowest_empty_level": {"over_the_film's_valence_edge_eV": 0.44, "share_on_the_guest": 0.23}, "atoms_within_3.6_Å_of_the_guest_xyz": "H -1.11 -1.42 0.43; Si 2.16 -0.53 -0.61; Si 0.54 2.14 -0.85; Si 0.79 -0.74 2.10; H -0.40 -0.25 -2.51; C -1.42 2.13 -0.64; Si -2.15 1.61 1.08; Si -2.03 -1.28 1.74; H 1.42 -2.01 1.76; H -2.51 -0.95 -1.44; H 2.30 -0.43 -2.09; H 2.50 -1.92 -0.22; C -0.81 -0.83 3.10; C -0.94 2.10 2.38; C -0.92 0.45 -3.18; Si -2.28 1.33 -2.21; C 1.56 3.07 0.36; H 0.74 -3.28 -0.95; C 3.45 0.55 0.22; C -3.25 0.03 1.35"}}}}, "charges_with_no_value": {"+3": "In r²SCAN a hole lies in the film, or in a new bond between its anions, in most or all of the cells."}, "doubts": ["Some of these results are doubtful; see the notes after them."], "notes_on_the_results": {"doubts": ["At charge 0 in cell 3, the film ends 0.50 eV lower in r²SCAN once the guest is taken out again, and that gain isn't counted.", "At charge +1 in cell 3, the film ends 0.50 eV lower in r²SCAN once the guest is taken out again, and that gain isn't counted."]}, "run_times": ["the guest's starting places, by geometry alone, 3 runs: 11 to 24 s each on 4 vCPUs (AMD EPYC 9755).", "relaxations with a learned potential, and not DFT, 30 runs (145 atoms): 6 to 27 s each on one shared H100.", "relaxations at each charge, in r²SCAN at the searches' cutoff, in our DFT code, 3 runs (145 atoms): 126 to 195 s each on one H100.", "single points in r²SCAN, then r²SCAN+rVV10, then PBEsol, with the search for lower states, in our DFT code, 15 runs (144 to 145 atoms): 31 to 262 s each on 8 vCPUs (AMD EPYC, AMD EPYC 9755).", "single points in HSE06, then DD-PBE0, with the search for lower states, in our DFT code, 3 runs (144 atoms): 13 to 19 s each on one H200.", "relaxations of the film with the guest taken out, in r²SCAN at the searches' cutoff, in our DFT code, 3 runs (144 atoms): 251 to 427 s each on 4 vCPUs (AMD EPYC 9755).", "single points in r²SCAN, with the search for lower states, in our DFT code, 2 runs (144 atoms): 50 to 142 s each on 8 vCPUs (AMD EPYC 9755).", "single points in HSE06, then DD-PBE0, with the search for lower states, in our DFT code, 12 runs (145 atoms): 22 to 38 s each on one H100.", "relaxations at each charge, in r²SCAN at the searches' cutoff, in our DFT code, 4 runs (145 atoms): 87 to 525 s each on 4 vCPUs (AMD EPYC 9755).", "the free atom in r²SCAN, in our DFT code (1 atoms): 597 s on 8 vCPUs (Intel Xeon).", "the free atom in r²SCAN+rVV10, in our DFT code (1 atoms): 1,055 s on 8 vCPUs (Intel Xeon).", "the free atom in PBEsol, in our DFT code (1 atoms): 42 s on 8 vCPUs (AMD EPYC).", "the free atom in HSE06, in our DFT code (1 atoms): 280 s on 8 vCPUs (Intel Xeon).", "the free atom in DD-PBE0, in our DFT code (1 atoms): 108 s on 8 vCPUs (AMD EPYC).", "the guest's own crystal, relaxed in r²SCAN, in our DFT code (1 atoms): 18 s on 8 vCPUs (Intel Xeon).", "the guest's own crystal, relaxed in r²SCAN+rVV10, in our DFT code (1 atoms): 19 s on 8 vCPUs (Intel Xeon).", "the guest's own crystal, relaxed in PBEsol, in our DFT code (1 atoms): 13 s on 8 vCPUs (Intel Xeon)."]}